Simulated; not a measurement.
{"formula": "C6H8NNaO5", "space_group": "Ima2", "property": "Bader charges", "method": {"name": "r²SCAN+rVV10, with Bader's analysis of the density", "program": "our DFT code", "known_error": "In our tests on over 100 crystals, our DFT code's and VASP's mean charges of an element differed by 0.01 e in the median, and by about 0.3 e at most, in perchlorates, where our DFT code's match a calculation with all the electrons."}, "notes": ["Sites are numbered by element in the order of the structure's list, and are given only where an element's atoms differ by 0.05 e or more.", "A Bader charge is not an oxidation state: in a salt it's usually smaller, and in an alloy it also counts how the atoms share the space.", "Our own script averages the atoms' charges, and gives any maximum of the density on a bond between two like atoms of a non-metal or metalloid to those atoms.", "The remaining notes are on the crystal's structure and ground state.", "The gap in r²SCAN+rVV10 is typically 20 to 30% too narrow, by our tests."], "values": {"mean_charges_e": {"Na": 0.9, "C": 0.17, "O": -0.99, "N": 0.26, "H": 0.35}, "charges_of_unlike_sites_e": {"C1": 0.0, "C2": 0.31, "C3": -0.01, "C4": -0.03, "C5": -0.03, "C6": 0.75, "O1": -0.56, "O2": -0.55, "O3": -1.27, "O4": -1.28, "H1": 0.1, "H2": 0.09, "H3": 0.05, "H4": 0.06, "H5": 0.62, "H6": 0.62}, "mean_basin_volumes_Å3": {"Na": 8.2, "C": 10.1, "O": 17.6, "N": 7.1, "H": 4.5}}, "structure": {"cell": {"a": 6.689, "b": 19.485, "c": 6.42}, "sites": [["Na", "4b", 0.25, 0.2315, 0.0013], ["C", "4b", 0.25, 0.0059, 0.4549], ["C", "4b", 0.25, 0.0282, 0.6621], ["C", "4b", 0.25, 0.5188, 0.3272], ["C", "4b", 0.25, 0.5632, 0.9137], ["C", "4b", 0.25, 0.5879, 0.2858], ["C", "4b", 0.25, 0.6123, 0.0773], ["O", "4b", 0.25, 0.1179, 0.8919], ["O", "4b", 0.25, 0.1412, 0.5608], ["O", "4b", 0.25, 0.6777, 0.0378], ["O", "8c", 0.0035, 0.2362, 0.2553], ["N", "4b", 0.25, 0.0994, 0.7068], ["H", "4b", 0.25, 0.0438, 0.3315], ["H", "4b", 0.25, 0.4995, 0.4851], ["H", "4b", 0.25, 0.5821, 0.7548], ["H", "4b", 0.25, 0.6254, 0.4107], ["H", "8c", 0.0831, 0.708, 0.8434], ["H", "8c", 0.0866, 0.7303, 0.1911]], "relaxed_in": "r²SCAN+rVV10", "starting_structure": "a measured one from the Crystallography Open Database"}, "ground_state": {"method": "r²SCAN+rVV10", "program": "our DFT code", "energy_above_hull_meV_per_atom": 293, "magnetic_order": "none"}, "notes_on_the_results": {"notes": ["The basins leave out 5% of the cell, where the density is under 0.001 electrons per bohr³."]}, "run_times": {"this_property": ["Our DFT code, r²SCAN+rVV10 single point with Bader charges (42 atoms, 120 k-points): 24 s on 16 vCPUs (AMD EPYC)."]}}